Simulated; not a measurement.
{"formula": "ZnSbF5", "space_group": "Cc", "property": "relaxed structure and formation energy", "method": {"name": "r²SCAN", "program": "dft", "known_error": "On oxides and halides in our tests, it missed measured formation enthalpies by 0.07 eV per atom and volumes by 1% on average. Its competing phases and elements may have used any of our builds. Put on one zero, their energies agreed within 0.13 meV per atom in nine of ten, but about one magnetic run in fifty ended in another state."}, "notes": ["The values with spin–orbit coupling rest on a further run, with no atom moved. All the others leave it out.", "The hull is built from a list of measured and predicted phases of these elements, in the same method. Most of those were relaxed by a learned potential and then loosely by DFT, which in a few left the potential's cell as it was.", "A label such as F1 counts that element's sites, in the structure's order.", "The formation energy is relative to hcp Zn, rhombohedral Sb and F₂ molecules.", "The gap of a halide in r²SCAN is typically 25 to 35% too narrow, by our tests."], "values": {"formation_energy_eV_per_atom": -2.454, "energy_above_hull_meV_per_atom": 74, "cohesive_energy_eV_per_atom": 3.66, "band_gap_eV": 4.44, "gap_is_direct": false, "least_direct_gap_eV": 4.56, "density_g_per_cm3": 4.5, "volume_Å3_per_atom": 14.88, "magnetic_order": "none", "formation_energy_with_spin_orbit_eV_per_atom": -2.447, "band_gap_with_spin_orbit_eV": 4.42, "least_direct_gap_with_spin_orbit_eV": 4.53, "dimensions_of_bonding": 3, "is_polar": true, "nearest_neighbours_Å": {"Zn–F": 1.94, "Sb–F": 1.98}, "neighbours": {"Zn": "5 F at 1.94 to 2.05 Å [ZnF₅ square pyramid]", "Sb": "5 F at 1.98 to 2.12 Å", "F1, F2, F3, F4 and F5": "1 Zn at 1.94 to 2.05 Å and 1 Sb at 1.98 to 2.12 Å (Zn–F–Sb 128 to 152°)"}, "shortest_distances_of_other_pairs_Å": {"Zn–Sb": 3.53}, "lowest_mixture_of_other_formulas": [{"formula": "SbF3", "space_group": "Ama2", "share_of_atoms": 0.571, "formation_energy_eV_per_atom": -2.482, "structure_is_from": "the Materials Project"}, {"formula": "ZnF2", "space_group": "P4_2/mnm", "share_of_atoms": 0.429, "formation_energy_eV_per_atom": -2.591, "structure_is_from": "the Materials Project"}], "energy_above_that_mixture_meV_per_atom": 74}, "structure": {"cell": {"a": 8.797, "b": 5.647, "c": 9.229, "beta": 114.61}, "sites": [["Zn", "4a", 0, 0.238, 0], ["Sb", "4a", 0.2246, 0.2395, 0.7405], ["F", "4a", 0.1389, 0.4099, 0.1988], ["F", "4a", 0.2017, 0.2023, 0.9589], ["F", "4a", 0.3355, 0.3173, 0.5858], ["F", "4a", 0.4047, 0.0273, 0.3334], ["F", "4a", 0.4235, 0.42, 0.8849]], "relaxed_in": "r²SCAN", "before_relaxation": {"source": "a calculated one from the Alexandria database", "space_group": "Cc", "cell": {"a": 9.084, "b": 6.047, "c": 9.343, "beta": 116.81}, "sites": [["Zn", "4a", 0, 0.2466, 0], ["Sb", "4a", 0.2356, 0.2588, 0.7456], ["F", "4a", 0.1506, 0.4092, 0.2036], ["F", "4a", 0.1902, 0.2124, 0.9502], ["F", "4a", 0.3548, 0.3218, 0.5996], ["F", "4a", 0.3985, 0.0152, 0.3425], ["F", "4a", 0.4351, 0.4197, 0.9069]]}}, "notes_on_the_results": {"notes": ["DFT reaches this structure both by itself and after a learned potential has taken the relaxation's first steps. No distortion of lower symmetry was looked for, except any that an order of spins or orbitals brings, so the crystal may be unstable against one.", "Through its 5 F, Zn shares corners with 5 Sb. Through its 5 F, Sb shares corners with 5 Zn.", "Another structure of this formula, one from the Materials Project in space group P2_1/c, lies 39 meV per atom below the crystal. That structure has a formation energy of −2.493 eV per atom and 14.0 Å³ per atom, and is listed with 28 atoms in its primitive cell. On its own mesh of k-points, that structure's gap is 4.4 eV in r²SCAN.", "No moments survive from a start with parallel spins.", "The band gap is indirect, from the zone-boundary point k = (1, 0, 0) to the zone-boundary point k = (0.5, 0.5, −0.5). The least direct gap lies at the zone-boundary point k = (0.5, 0.5, −0.5). Here k is in the reciprocal axes of the conventional cell."]}, "run_times": {"relaxation_and_ground_state": ["The learned potential PET-MAD, first guess at the structure, which DFT may not use (14 atoms): 14 s on 4 vCPUs (Intel Xeon).", "r²SCAN single point, 4 runs (14 atoms): from 8 s (30 k-points) to 22 s (192 k-points) on 4 vCPUs (AMD EPYC), summing to 67 s.", "r²SCAN relaxation (14 atoms, 48 k-points, 7 steps): 10 s on 16 vCPUs (AMD EPYC).", "r²SCAN relaxation, 2 runs (14 atoms, 30 k-points): 9 s (2 steps) and 18 s (7 steps) on 4 vCPUs (AMD EPYC).", "r²SCAN single point with band energies (14 atoms, 48 k-points, bands at 102 k-points): 24 s on 16 vCPUs (Intel Xeon).", "r²SCAN single point with band energies (14 atoms, 48 k-points, bands at 12 k-points): 12 s on 4 vCPUs (AMD EPYC).", "r²SCAN+SOC single point with band energies (14 atoms, 30 k-points, bands at 12 k-points): 12 s on 16 vCPUs (AMD EPYC).", "Together these used 20 vCPU-minutes."]}}